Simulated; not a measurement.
{"formula": "Ba2CoBr6", "space_group": "P2_1/c", "property": "electric field gradients and quadrupole couplings", "method": {"name": "r²SCAN+U+rVV10 (U = 2.3 eV on Co)", "program": "dft", "known_error": "In our tests on 74 crystals, none a known magnet or with a U, 83 quadrupole couplings lay typically 10% from the measured ones, but small ones can be far off, and in four salts with nearly degenerate d orbitals Fe's Mössbauer splittings were mostly 1.6 to 3 times too large."}, "notes": ["The gradients are for atoms at rest. Vzz is the tensor's principal value of largest size. A coupling is the size of eQVzz/h, for the isotope's tabulated quadrupole moment Q (Stone, IAEA, INDC(NDS)-0833, 2021). A site's number counts its element's sites in the structure's order.", "The gradients are those of the magnetic state, whose order, uneven filling of the orbitals or slight distortion can give a site a gradient or an asymmetry that the structure's symmetry forbids. Where it makes a site's atoms differ, the largest is given. An NQR line leaves out the hyperfine field of that order, which would split it.", "The remaining notes are on the crystal's structure and ground state.", "In our tests on five chlorides and bromides, the gap in r²SCAN with a U was up to 1.5 eV too narrow.", "r²SCAN+U+rVV10 can choose the wrong magnetic order, or give one to a crystal that really has none."], "caution": "Some of these results are doubtful; see the notes after them.", "structure": {"cell": {"a": 6.874, "b": 8.14, "c": 12.057, "beta": 123.54}, "sites": [["Ba", "4e", 0.287, 0.1025, 0.7431], ["Co", "2a", 0, 0, 0], ["Br", "4e", 0.1665, 0.0136, 0.25], ["Br", "4e", 0.2098, 0.7074, 0.045], ["Br", "4e", 0.3601, 0.1678, 0.0426]], "relaxed_in": "r²SCAN+U+rVV10 (U = 2.3 eV on Co)", "starting_structure": "a calculated one from the Alexandria database"}, "values": {"sites": {"Ba": {"Vzz_1e21_V_per_m2": 3.41, "asymmetry": 0.86, "isotope": "137Ba", "quadrupole_coupling_size_MHz": 19.5, "highest_NQR_line_MHz": 10.9}, "Co": {"Vzz_1e21_V_per_m2": 8.07, "asymmetry": 0.15, "isotope": "59Co", "quadrupole_coupling_size_MHz": 81.9, "highest_NQR_line_MHz": 17.5}, "Br1": {"Vzz_1e21_V_per_m2": 10.9, "asymmetry": 0.53, "Vzz_axis": "towards a neighbouring Co", "isotope": "79Br", "quadrupole_coupling_size_MHz": 81.6, "highest_NQR_line_MHz": 42.7}, "Br2": {"Vzz_1e21_V_per_m2": 11.9, "asymmetry": 0.98, "isotope": "79Br", "quadrupole_coupling_size_MHz": 89.0, "highest_NQR_line_MHz": 51.1}, "Br3": {"Vzz_1e21_V_per_m2": 9.12, "asymmetry": 0.66, "Vzz_axis": "towards a neighbouring Co", "isotope": "79Br", "quadrupole_coupling_size_MHz": 68.1, "highest_NQR_line_MHz": 36.4}}}, "ground_state": {"method": "r²SCAN+U+rVV10", "program": "dft", "energy_above_hull_meV_per_atom": 10, "magnetic_order": "antiferromagnetic"}, "notes_on_the_results": {"notes": ["By Löwdin's projections, Br1's p orbital along the axis of Vzz holds 1.79 electrons, and the two across it 1.84 each on average; Br2's p orbital along the axis of Vzz holds 1.79 electrons, and the two across it 1.85 each on average; Br3's p orbital along the axis of Vzz holds 1.80 electrons, and the two across it 1.83 each on average. These counts move charge from anions to cations, so they compare only between sites with like neighbours, and to about 0.03 electron. In our tests an imbalance of under 0.2 electron followed the gradient poorly.", "Where the asymmetry is near 1, Vzz's sign and axis say little.", "The remaining notes are on the crystal's structure and ground state.", "The electrons with a U may settle in several states, and this is the lowest that a search found in this cell."]}, "run_times": {"this_property": ["r²SCAN+U+rVV10 single point with electric field gradients (18 atoms, 72 k-points, spin-polarised): 85 s on 16 vCPUs (Intel Xeon).", "r²SCAN+U+rVV10 single point (18 atoms, 72 k-points, spin-polarised): 5.0 min on 16 vCPUs (Intel Xeon).", "Together these used 1.7 vCPU-hours."]}}